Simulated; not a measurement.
{"formula": "YSc3Hf", "space_group": "P-1", "property": "magnetic ground state among collinear orders", "method": {"name": "r²SCAN", "program": "dft", "known_error": "On metals with no moment on V to Ni or in an f shell in our tests, it told rightly whether a magnet has a net moment or is an antiferromagnet in 4 of 7, gave moments to 7 of 18 that have no magnetic order, and made weak magnets' moments several times too large. Its competing phases and elements may have used any of our builds. Put on one zero, their energies agreed within 0.13 meV per atom in nine of ten, but about one magnetic run in fifty ended in another state."}, "notes": ["The moments are spins alone, and a site's is that within a sphere whose radius is about 0.4 of its atom's shortest bond.", "A label such as Sc1 counts that element's sites, in the structure's order.", "The values with spin–orbit coupling rest on a further run, with no atom moved and the spins started along c. All the others leave it out.", "r²SCAN can give a metal moments that are too large, or that the real one lacks, and can choose the wrong order."], "caution": "Some of these results are doubtful; see the notes after them.", "values": {"magnetic_order": "antiferromagnetic", "kind_of_order_is_decided_in_this_method": false, "net_moment_μB_per_formula_unit": 0.0, "site_moments_μB": {"Y": [0.12, -0.12], "Sc1": [0.08, -0.08], "Sc2": [0.21, -0.21], "Sc3": [0.29, -0.29]}, "with_spin_orbit": {"sizes_of_spin_moments_μB": {"Sc": {"from": 0.08, "to": 0.29}}}, "without_it_on_the_same_k_points": {"sizes_of_spin_moments_μB": {"Sc": {"from": 0.08, "to": 0.29}}}, "list_of_orders": [{"order": "the ground state's order (spins opposed in all of the Sc2–Sc3 pairs at 3.20 Å, none of the Sc3–Sc3 pairs at 3.33 Å and half at 5.65 Å)", "energy_meV_per_magnetic_atom": -1.2}, {"order": "parallel spins", "energy_meV_per_magnetic_atom": 0}, {"order": "spins opposed in all of the Hf–Sc3 pairs at 3.17 Å, none of the Sc2–Sc3 pairs at 3.20 Å, all of the Sc3–Sc3 pairs at 3.33 Å and half at 5.65 Å", "energy_meV_per_magnetic_atom": 1.9}, {"order": "spins opposed in all of the Hf–Hf pairs at 3.14 Å, none of the Hf–Sc3 pairs at 3.17 Å, all of the Sc2–Sc3 pairs at 3.20 Å, none of the Sc3–Sc3 pairs at 3.33 Å and all at 5.65 Å (0.2 μB on Hf)", "energy_meV_per_magnetic_atom": 7.8}]}, "structure": {"cell": {"a": 5.853, "b": 6.274, "c": 7.755, "alpha": 102.87, "beta": 111.67, "gamma": 90.21}, "sites": [["Y", "2i", 0.095, 0.2465, 0.0073], ["Sc", "2i", 0.1208, 0.149, 0.4141], ["Sc", "2i", 0.2952, 0.6712, 0.4078], ["Sc", "2i", 0.3203, 0.56, 0.7969], ["Hf", "2i", 0.4776, 0.0506, 0.8051]], "relaxed_in": "r²SCAN", "starting_structure": "a calculated one from the Alexandria database"}, "ground_state": {"method": "r²SCAN", "program": "dft", "energy_above_hull_meV_per_atom": 72}, "notes_on_the_results": {"notes": ["By their coarse meshes of k-points, the list's energies can be several meV off.", "The magnetic order is undecided, since the lowest states are too close to rank with confidence. One of them has a net moment of 1.4 μB per formula unit, and the values are for another. Spins are opposed in all of the Sc2–Sc3 pairs at 3.20 Å and in none of the Sc3–Sc3 pairs at 3.33 Å.", "This is the lowest state found from 31 collinear starts. The list's distances and energies, per magnetic atom, are from rougher runs with fewer k-points, on the structure relaxed from parallel spins. With the two compared states relaxed and with the full k-points, this state lies 2.1 meV per magnetic atom below parallel spins. The list leaves out further states, from +1.9 up. The atoms that count as magnetic here are 2/3 of the Sc."]}}